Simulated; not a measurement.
{"formula": "P2O5", "space_group": "Fdd2", "property": "Seebeck coefficient against doping and temperature", "of": {"carriers": "holes"}, "method": {"name": "Boltzmann equation at a constant relaxation time, on r²SCAN's bands with spin–orbit coupling", "program": "The DFT code and BoltzTraP2 26.3.1", "known_error": "In our only tests with gaps over 1 eV in r²SCAN, on three oxides and TiCoSb, whose gaps reach 2.2 eV, it fell short of all 14 measured coefficients, typically by a third. Our checks add no k-points between the lines that a note describes, so a value can occasionally be off by several times what they show, above all where many bands cross near an edge, as in a supercell."}, "notes": ["Each mass is that of one parabolic band with as many holes and the same conductivity or Seebeck coefficient.", "The values without an axis are for grains of all orientations side by side.", "While one sign of carrier conducts, the coefficient depends on how the relaxation time changes with energy, and not on its length. The second set of values has scattering in proportion to the density of states, which in doped crystals missed measurements by more, nearly always falling short, and sometimes had the wrong sign.", "Doping only moves the Fermi level in the static crystal's bands, which is crude at 10²¹ per cm³. Phonon drag and polarons are left out, and whether the crystal can be so doped or so heated isn't calculated.", "The remaining notes are on the crystal's structure and ground state.", "A real form can lie above another if it is made at high pressure or temperature. DFT can also misrank two forms, as r²SCAN puts rutile above anatase, and hcp Co above bcc.", "The gap in r²SCAN is typically 20 to 30% too narrow, by our tests."], "caution": "Some of these results are doubtful; see the notes after them.", "values": {"net_doping_per_cm3": [1e+18, 1e+19, 1e+20, 1e+21], "seebeck_coefficient_microvolt_per_K": {"300 K": [774, 576, 379, 193], "600 K": [866, 667, 469, 274], "900 K": [915, 717, 518, 321]}, "seebeck_coefficient_with_scattering_by_density_of_states_microvolt_per_K": {"300 K": [692, 493, 297, 115], "600 K": [803, 604, 407, 213], "900 K": [869, 670, 472, 277]}, "seebeck_coefficient_by_axis_microvolt_per_K": {"a": {"300 K": [794, 596, 400, 226], "600 K": [915, 716, 519, 324], "900 K": [969, 770, 572, 375]}, "b": {"300 K": [794, 596, 400, 217], "600 K": [880, 682, 484, 287], "900 K": [914, 716, 518, 320]}, "c": {"300 K": [761, 562, 365, 174], "600 K": [840, 641, 443, 246], "900 K": [890, 691, 493, 296]}}, "conductivity_over_relaxation_time_1e18_per_ohm_m_s": {"300 K": [0.0029, 0.029, 0.28, 2.5], "600 K": [0.0015, 0.015, 0.15, 1.5], "900 K": [0.0011, 0.011, 0.11, 1.1]}, "conductivity_over_relaxation_time_by_axis_1e18_per_ohm_m_s": {"a": {"300 K": [0.0011, 0.011, 0.1, 0.94], "600 K": [0.00076, 0.0076, 0.076, 0.74], "900 K": [0.00069, 0.0069, 0.069, 0.69]}, "b": {"300 K": [0.0024, 0.024, 0.24, 2.2], "600 K": [0.0016, 0.016, 0.16, 1.5], "900 K": [0.0011, 0.011, 0.11, 1.1]}, "c": {"300 K": [0.0051, 0.051, 0.5, 4.3], "600 K": [0.0023, 0.023, 0.23, 2.1], "900 K": [0.0015, 0.015, 0.14, 1.4]}}, "fermi_level_below_the_valence_band_top_eV": {"300 K": [-0.17, -0.11, -0.05, 0.02], "600 K": [-0.41, -0.3, -0.18, -0.05], "900 K": [-0.68, -0.5, -0.32, -0.14]}, "conductivity_mass_in_electron_masses": {"300 K": [9.8, 9.8, 10, 11], "600 K": [18, 18, 18, 19], "900 K": [26, 26, 26, 27]}, "seebeck_mass_in_electron_masses": {"300 K": [8.8, 8.8, 8.9, 9.1], "600 K": [8.9, 8.9, 8.9, 8.9], "900 K": [8.7, 8.7, 8.7, 8.7]}, "highest_power_factor_over_relaxation_time_1e10_W_per_m_K2_s": {"300 K": 9.4, "600 K": 11, "900 K": 11}, "doping_at_that_power_factor_per_cm3": {"300 K": 1e+21, "600 K": 1e+21, "900 K": 1e+21}, "seebeck_coefficient_at_that_power_factor_microvolt_per_K": {"300 K": 193, "600 K": 274, "900 K": 321}, "gap_of_these_bands_eV": 6.42}, "structure": {"cell": {"a": 8.137, "b": 16.367, "c": 5.32}, "sites": [["P", "16b", 0.0802, 0.0753, 0], ["O", "8a", 0, 0, 0.1431], ["O", "16b", 0.0709, 0.3637, 0.4746], ["O", "16b", 0.0842, 0.3062, 0.0188]], "relaxed_in": "r²SCAN", "starting_structure": "a measured one from the Crystallography Open Database"}, "ground_state": {"method": "r²SCAN", "program": "dft", "energy_above_hull_meV_per_atom": 7, "magnetic_order": "none"}, "notes_on_the_results": {"notes": ["The holes are so heavy that they may hop rather than move in bands, which the calculation assumes.", "The bands have a gap of 6.42 eV, against a gap of 6.42 eV without spin–orbit coupling.", "Within 0.3 eV of their top, the valence bands have maxima at Γ (one valley), at the zone-boundary point k = (1, 1, 0) (one valley, 0.07 eV lower), at a point near k = (0, 0, 0.5) (2 valleys, 0.09 eV lower), at Γ (one valley, 0.18 eV lower) and further off at other points. Here k is in the reciprocal axes of the conventional cell. Valleys with a barrier of under 15 meV between them count as one. Where two bands cross, the interpolation can make the crossing look like a valley.", "The sums count the calculated bands' states within 1.2 eV of the band edges, with BoltzTraP2's limit on the Fermi function's argument (fd._FD_XMAX) set to 60. For the second set, our script finds the mean squared velocity at each energy in bins of 0.005 meV, on up to eight randomly shifted k-meshes.", "BoltzTraP2 interpolated the bands from 405 k-points that symmetry leaves distinct, and misses further points near the edges by about 1 meV. The crystal's lattice planes lie up to 8.2 Å apart, so each k-point near a band edge was put on a line of 16 across the zone, at right angles to those planes. As a check, the sums were repeated with lines of half as many, and with a Fourier series that is smoother from one line to the next, each time with other random shifts. That changes the given tables of Seebeck coefficients and conductivities by 3% or less, with a coefficient's size taken as at least 86 μV/K and at most 500.", "The highest power factor is sought among the dopings of 10¹⁷ to 10²¹ per cm³ that give the coefficient the carriers' own sign, and leave the Fermi level within 0.5 eV of the gap. At 300, 600 and 900 K it is still rising at one of those limits.", "The remaining notes are on the crystal's structure and ground state.", "The crystal lies 7 meV per atom above another structure of this formula, a measured one (COD 2003536) in space group Pnma, whose strongest bonds, judged by their lengths, form layers."]}, "run_times": {"this_property": ["r²SCAN+SOC single point with band energies, 3 runs (14 atoms, 48 k-points): from 13 s (bands at 25 k-points) to 23 s (bands at 62 k-points) on 16 vCPUs (AMD EPYC), summing to 53 s.", "r²SCAN+SOC single point with band energies, 2 runs (14 atoms, 48 k-points): 2.0 min (bands at 149 k-points) and 3.6 min (bands at 148 k-points) on 4 vCPUs (Intel Xeon).", "BoltzTraP2, band interpolation and Boltzmann transport, 3 runs (14 atoms, 20 bands): from 47 s (259 irreducible k-points) to 60 s (405 irreducible k-points) on 4 vCPUs (AMD EPYC), summing to 2.6 min.", "BoltzTraP2, band interpolation and search for valleys (14 atoms, 20 bands, 114 irreducible k-points): 4 s on 4 vCPUs (Intel Xeon).", "Together these used 47 vCPU-minutes."]}}